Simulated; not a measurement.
{"formula": "K4NpS5", "space_group": "I4/m", "property": "relaxed structure and formation energy", "method": {"name": "r²SCAN+rVV10", "program": "dft", "known_error": "On compounds of Pa to Cm in our tests, with or without rVV10, it missed over 50 measured formation enthalpies by 0.07 to 0.08 eV per atom and 147 volumes by 2.2% on average."}, "notes": ["A learned potential took the relaxation's first steps, and DFT finished it. No distortion of lower symmetry was looked for, except any that an order of spins or orbitals brings, so the crystal may be unstable against one.", "The values with spin–orbit coupling rest on a further run, with no atom moved and the spins started along c. All the others leave it out. With Pa to Cm we haven't tested the coupling's effect on the formation energy against measurement, and it can differ much between functionals and between programs.", "The hull is built from a list of measured and predicted phases of these elements, in the same method. Most of those were relaxed by a learned potential and then loosely by DFT, which in a few left the potential's cell as it was.", "In our tests the cohesive energies of Th to Cm missed by up to 1 eV per atom.", "A label such as S1 counts that element's sites, in the structure's order.", "The formation energy is relative to bcc K, α-Np and orthorhombic S₈.", "Our list of phases has no other structure of this formula, so none was compared.", "A partly filled 5f shell has several states in r²SCAN, and a calculation can end in one that is up to 0.1 eV per atom above the lowest, with another gap and another ranking of the magnetic orders.", "The moments on neptunium are the spins alone, without the orbital moment, which opposes the spin and is usually as large or larger. The real moments on neptunium, and their order, may be quite different, or they may vanish.", "Neptunium has no stable isotope, so this crystal is radioactive.", "With spin–orbit coupling a gap in r²SCAN+rVV10 is usually too narrow, so it needn't be nearer the real one than the gap without.", "r²SCAN+rVV10 can choose the wrong magnetic order, or give one to a crystal that really has none."], "caution": "Some of these results are doubtful; see the notes after them.", "values": {"formation_energy_eV_per_atom": -1.388, "energy_above_hull_meV_per_atom": 121, "cohesive_energy_eV_per_atom": 3.79, "band_gap_eV": 0.71, "gap_is_direct": false, "least_direct_gap_eV": 0.74, "density_g_per_cm3": 3.3, "volume_Å3_per_atom": 27.86, "magnetic_order": "antiferromagnetic", "kind_of_order_is_decided_in_this_method": true, "net_moment_μB_per_formula_unit": 0.0, "formation_energy_with_spin_orbit_eV_per_atom": -1.399, "band_gap_with_spin_orbit_eV": 0.6, "dimensions_of_bonding": 3, "is_polar": false, "nearest_neighbours_Å": {"Np–S": 2.5, "K–S": 3.0}, "neighbours": {"K": "6 S (5 at 3.00 to 3.19 and 1 at 3.60 Å) [KS₆ octahedron, uneven bonds, angles 68 to 102°]", "Np": "6 S (4 at 2.50 and 2 at 2.94 Å) [NpS₆ octahedron, uneven bonds]", "S1": "2 Np at 2.94 Å and 4 K at 3.10 Å", "S2": "1 Np at 2.50 Å and 5 K (4 at 3.00 to 3.19 and 1 at 3.60 Å)"}, "lowest_mixture_of_other_formulas": [{"formula": "K2NpS3", "space_group": "C2/m", "share_of_atoms": 0.6, "formation_energy_eV_per_atom": -1.769, "structure_is_from": "Alexandria"}, {"formula": "K2S2", "space_group": "P-62m", "share_of_atoms": 0.4, "formation_energy_eV_per_atom": -1.119, "structure_is_from": "the Materials Project"}], "energy_above_that_mixture_meV_per_atom": 121}, "structure": {"cell": {"a": 9.736, "c": 5.877}, "sites": [["K", "8h", 0.1956, 0.4057, 0], ["Np", "2a", 0, 0, 0], ["S", "2b", 0, 0, 0.5], ["S", "8h", 0.0817, 0.7571, 0]], "relaxed_in": "r²SCAN+rVV10", "before_relaxation": {"source": "a calculated one, made by putting other elements into a structure from the Materials Project or the Crystallography Open Database and relaxing it with the learned potential PET-OMat", "space_group": "I4/m", "cell": {"a": 10.422, "c": 5.759}, "sites": [["K", "8h", 0.2174, 0.37, 0], ["Np", "2a", 0, 0, 0], ["S", "2b", 0, 0, 0.5], ["S", "8h", 0.0533, 0.7656, 0]]}}, "notes_on_the_results": {"notes": ["The crystal's relaxation moved far from the starting structure.", "Through its 6 S, Np shares corners with 2 Np (Np–S–Np 180°). That count leaves out K.", "Its gap is called direct or indirect in the zone of the magnetic cell, which is twice as large as the crystal's primitive cell and folds its bands. r²SCAN puts the filled 5f levels of neptunium too high and the empty ones too low, so the real gap may be much wider than r²SCAN's.", "Spin–orbit coupling changes the gap by at most a third, and on average narrows the direct gaps by under a third of the least one, so the bands are taken not to be inverted by it."]}, "run_times": {"relaxation_and_ground_state": ["r²SCAN+rVV10 single point, 5 runs (10 atoms): from 22 s (81 k-points, light settings) to 54 s (90 k-points, spin-polarised, light settings) on 4 vCPUs (Intel Xeon), summing to 3.4 min.", "r²SCAN+rVV10 single point, 10 runs (spin-polarised): from 17 s (10 atoms, 192 k-points) to 69 s (20 atoms, 96 k-points) on 16 vCPUs, summing to 5.2 min.", "r²SCAN+rVV10 single point (20 atoms, 96 k-points, spin-polarised, light settings): 75 s on 32 vCPUs (Intel Xeon).", "r²SCAN+rVV10 relaxation (10 atoms, 81 k-points, spin-polarised, 9 steps): 54 s on 16 vCPUs (AMD EPYC).", "r²SCAN+rVV10 single point with band energies, 4 runs (20 atoms, spin-polarised): from 52 s (36 k-points, bands at 13 k-points) to 1.9 min (96 k-points, bands at 67 k-points) on 16 vCPUs, summing to 5.3 min.", "r²SCAN+rVV10+SOC single point with band energies, 2 runs (20 atoms, 36 k-points): 5.2 min (bands at 13 k-points) and 55 min (with a search for the band edges over many further k-points) on 16 vCPUs (Intel Xeon).", "Together these used 20 vCPU-hours."]}}